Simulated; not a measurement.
{"formula": "ScHfPt4In2", "space_group": "P-6m2", "property": "Bader charges", "method": {"name": "r²SCAN, with Bader's analysis of the density", "program": "our DFT code", "known_error": "In our tests on over 100 crystals, our DFT code's and VASP's mean charges of an element differed by 0.01 e in the median, and by about 0.3 e at most, in perchlorates, where our DFT code's match a calculation with all the electrons."}, "notes": ["A Bader charge is not an oxidation state: in a salt it's usually smaller, and in an alloy it also counts how the atoms share the space.", "Our own script averages the atoms' charges, and gives any maximum of the density on a bond between two like atoms of a non-metal or metalloid to those atoms.", "Electrons between the atoms, as in an electride, count as an atom's unless the density has a maximum there.", "The values leave out spin–orbit coupling."], "values": {"mean_charges_e": {"Sc": 1.72, "Hf": 1.93, "Pt": -1.26, "In": 0.69}, "mean_basin_volumes_Å3": {"Sc": 10.8, "Hf": 13.9, "Pt": 22.6, "In": 16.7}}, "structure": {"cell": {"a": 4.47, "c": 8.593}, "sites": [["Sc", "1a", 0, 0, 0], ["Hf", "1d", "1/3", "2/3", 0.5], ["Pt", "2g", 0, 0, 0.3434], ["Pt", "2h", "1/3", "2/3", 0.1616], ["In", "2i", "2/3", "1/3", 0.2423]], "relaxed_in": "r²SCAN", "starting_structure": "a calculated one from the Open Quantum Materials Database"}, "ground_state": {"method": "r²SCAN", "program": "our DFT code", "energy_above_hull_meV_per_atom": 50, "magnetic_order": "none"}, "run_times": {"this_property": ["Our DFT code, r²SCAN single point with Bader charges (8 atoms, 726 k-points): 30 s on 4 vCPUs (AMD EPYC)."]}}